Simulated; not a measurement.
{"series": "Permittivity and gap: rock-salt MgO, as a (hkl) film at 0% biaxial strain", "what_changes": "the film's plane", "about": "These values are gathered from the members' own records, and the series may have further members that aren't given here. A pair of members is compared in the methods that have both. The methods disagree on it if two put it in opposite orders, each by more than any stated margin, and it's otherwise too close to tell if one is within that margin. Signs are counted likewise. A percentage is null where the mean size is within the margin. Agreement between methods doesn't show that they're right.", "quantities": [{"quantity": "1000 over the static permittivity normal to the film", "methods_and_checks": ["DFT in VASP at 0 K, in small ordered cells, from structures that the learned potential PET-MAD proposed. Each functional has its own relaxations. Of the checks against measurements that bear on such cells, r²SCAN+rVV10 passed 2 and missed 1, as the members' records say. Measured films of about Mg₁₃Be₃O₁₆ have a permittivity of 18 (Lee and others), nearly twice MgO's, which this method misses: r²SCAN+rVV10 gives about 9.6, against MgO's 9.5."], "members": [{"member": "(001)", "r²SCAN+rVV10": 105.9, "PBEsol": 99.0, "LDA": 106.2}, {"member": "(111)", "r²SCAN+rVV10": 105.8, "PBEsol": 98.9, "LDA": 106.2}], "agreement": {"margin": 0.8, "all methods": {"on_each_member's_sign": {"agree": 2, "disagree": 0}, "on_each_pair's_order": {"agree": 0, "disagree": 0, "too_close_to_tell": 1}}, "PBEsol against r²SCAN+rVV10": {"on_each_member's_sign": {"agree": 2, "disagree": 0}, "on_each_pair's_order": {"agree": 0, "disagree": 0, "too_close_to_tell": 1}, "mean_difference": -6.9, "mean_absolute_difference_as_percent_of_the_mean_size": 6.5, "mean_absolute_difference_in_changes_between_members_as_percent_of_their_mean_size": null}, "LDA against r²SCAN+rVV10": {"on_each_member's_sign": {"agree": 2, "disagree": 0}, "on_each_pair's_order": {"agree": 0, "disagree": 0, "too_close_to_tell": 1}, "mean_difference": 0.35, "mean_absolute_difference_as_percent_of_the_mean_size": 0.3, "mean_absolute_difference_in_changes_between_members_as_percent_of_their_mean_size": null}}}, {"quantity": "1000 over the mean static permittivity", "methods_and_checks": ["DFT in VASP at 0 K, in small ordered cells, from structures that the learned potential PET-MAD proposed. Each functional has its own relaxations. Of the checks against measurements that bear on such cells, r²SCAN+rVV10 passed 2 and missed 1, as the members' records say. Measured films of about Mg₁₃Be₃O₁₆ have a permittivity of 18 (Lee and others), nearly twice MgO's, which this method misses: r²SCAN+rVV10 gives about 9.6, against MgO's 9.5."], "members": [{"member": "(001)", "r²SCAN+rVV10": 105.8, "PBEsol": 99.0, "LDA": 106.2}, {"member": "(111)", "r²SCAN+rVV10": 105.8, "PBEsol": 99.0, "LDA": 106.2}], "agreement": {"margin": 0.8, "all methods": {"on_each_member's_sign": {"agree": 2, "disagree": 0}, "on_each_pair's_order": {"agree": 0, "disagree": 0, "too_close_to_tell": 1}}, "PBEsol against r²SCAN+rVV10": {"on_each_member's_sign": {"agree": 2, "disagree": 0}, "on_each_pair's_order": {"agree": 0, "disagree": 0, "too_close_to_tell": 1}, "mean_difference": -6.8, "mean_absolute_difference_as_percent_of_the_mean_size": 6.4, "mean_absolute_difference_in_changes_between_members_as_percent_of_their_mean_size": null}, "LDA against r²SCAN+rVV10": {"on_each_member's_sign": {"agree": 2, "disagree": 0}, "on_each_pair's_order": {"agree": 0, "disagree": 0, "too_close_to_tell": 1}, "mean_difference": 0.4, "mean_absolute_difference_as_percent_of_the_mean_size": 0.4, "mean_absolute_difference_in_changes_between_members_as_percent_of_their_mean_size": null}}}, {"quantity": "the permittivity between fields of ±1 MV/cm normal to the film", "methods_and_checks": ["DFT in VASP at 0 K, in small ordered cells, from structures that the learned potential PET-MAD proposed. Each functional has its own relaxations. For such cells it has no check against measurements."], "members": [{"member": "(001)", "r²SCAN+rVV10": 9.41, "PBEsol": 10.1, "LDA": 9.43}, {"member": "(111)", "r²SCAN+rVV10": 9.49, "PBEsol": 10.1, "LDA": 9.42}], "agreement": {"margin": 0.3, "all methods": {"on_each_member's_sign": {"agree": 2, "disagree": 0}, "on_each_pair's_order": {"agree": 0, "disagree": 0, "too_close_to_tell": 1}}, "PBEsol against r²SCAN+rVV10": {"on_each_member's_sign": {"agree": 2, "disagree": 0}, "on_each_pair's_order": {"agree": 0, "disagree": 0, "too_close_to_tell": 1}, "mean_difference": 0.65, "mean_absolute_difference_as_percent_of_the_mean_size": 6.9, "mean_absolute_difference_in_changes_between_members_as_percent_of_their_mean_size": null}, "LDA against r²SCAN+rVV10": {"on_each_member's_sign": {"agree": 2, "disagree": 0}, "on_each_pair's_order": {"agree": 0, "disagree": 0, "too_close_to_tell": 1}, "mean_difference": -0.025, "mean_absolute_difference_as_percent_of_the_mean_size": 0.5, "mean_absolute_difference_in_changes_between_members_as_percent_of_their_mean_size": null}}}, {"quantity": "the gap, in eV", "methods_and_checks": ["DFT in VASP at 0 K, in small ordered cells, from structures that the learned potential PET-MAD proposed. Each functional has its own relaxations, but for the hybrids and any G₀W₀, which are on the r²SCAN+rVV10 structures. Of the checks against measurements that bear on such cells, HSE06 passed 1 and missed none, as the members' records say."], "members": [{"member": "(001)", "r²SCAN+rVV10": 5.75, "PBEsol": 4.65, "LDA": 5.05, "HSE06": 6.66, "dielectric-dependent hybrid": 8.11, "G₀W₀": 7.8}, {"member": "(111)", "r²SCAN+rVV10": 5.75, "PBEsol": 4.65, "LDA": 5.05, "HSE06": 6.66, "dielectric-dependent hybrid": 8.11}], "agreement": {"margin": 0.02, "all methods": {"on_each_member's_sign": {"agree": 2, "disagree": 0}, "on_each_pair's_order": {"agree": 0, "disagree": 0, "too_close_to_tell": 1}}, "PBEsol against r²SCAN+rVV10": {"on_each_member's_sign": {"agree": 2, "disagree": 0}, "on_each_pair's_order": {"agree": 0, "disagree": 0, "too_close_to_tell": 1}, "mean_difference": -1.1, "mean_absolute_difference_as_percent_of_the_mean_size": 19.1, "mean_absolute_difference_in_changes_between_members_as_percent_of_their_mean_size": null}, "LDA against r²SCAN+rVV10": {"on_each_member's_sign": {"agree": 2, "disagree": 0}, "on_each_pair's_order": {"agree": 0, "disagree": 0, "too_close_to_tell": 1}, "mean_difference": -0.7, "mean_absolute_difference_as_percent_of_the_mean_size": 12.2, "mean_absolute_difference_in_changes_between_members_as_percent_of_their_mean_size": null}, "HSE06 against r²SCAN+rVV10": {"on_each_member's_sign": {"agree": 2, "disagree": 0}, "on_each_pair's_order": {"agree": 0, "disagree": 0, "too_close_to_tell": 1}, "mean_difference": 0.91, "mean_absolute_difference_as_percent_of_the_mean_size": 15.8, "mean_absolute_difference_in_changes_between_members_as_percent_of_their_mean_size": null}, "dielectric-dependent hybrid against r²SCAN+rVV10": {"on_each_member's_sign": {"agree": 2, "disagree": 0}, "on_each_pair's_order": {"agree": 0, "disagree": 0, "too_close_to_tell": 1}, "mean_difference": 2.36, "mean_absolute_difference_as_percent_of_the_mean_size": 41.0, "mean_absolute_difference_in_changes_between_members_as_percent_of_their_mean_size": null}}}]}